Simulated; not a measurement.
{"material": "amorphous Al₀.₉Si₀.₁O₁.₅₅ on InSb", "family": "amorphous insulators on silicon, germanium and other cubic channels", "design": {"channel": "InSb", "host": "Al", "guest": "Si", "share": 0.1, "nitrogen": 0}, "what": "one cell of amorphous Al₀.₉Si₀.₁O₁.₅₅", "formula": "Al44O76Si5", "method": "Quenched from the melt with the learned potential PET-MAD, which also gave the vibrations, and relaxed with its cell in r²SCAN (our DFT code). The gap with vibrations is from one snapshot, so its difference from the gap at rest is noisy. A gap is at Γ. It passes over one filled level for every 20 anions, and up to as many empty ones that are spread over fewer than ten atoms. Our DFT code is version 0.2.0, and VASP is version 6.6.1, in our patched build r10. PET-MAD gives forces in two ways, as the gradient of its energy and by a quicker direct prediction, which needn't agree with it. This cell was quenched with the gradient, and the glasses in the method's own check against measurements with the direct forces. The optical permittivity is from r²SCAN in VASP.", "check_against_measurements": {"summary": "This method failed its check, against internal photoemission from one group on 12 channels and photoemission from seven groups on silicon. Between channels, a change in the insulator's conduction edge over the channel's valence edge was 0.68 eV off (root mean square), where 0.5 was allowed and predicting no change gives 0.70. A change of insulator was 0.69 eV off for electrons, against 0.64, and 0.87 for holes, against 0.92. Without silica, both were about twice as far off as predicting no change. Against internal photoemission, the conduction edges of insulators other than silica lay 0.5 eV too low on silicon, on average, and 0.5 eV too high on germanium. Barriers for holes were 0.7 eV too high on average, and Al₂O₃'s and HfO₂'s on silicon 0.9 to 2.3 eV too high. Nine of the alloy channels weren't compared, SiGe among them. The channel's gap, which the barrier for electrons subtracts, is unchecked, as are the density, the permittivity and the bonds.", "properties": {}}, "caveats": ["By our own rule, a cell is partly crystallised if its cations' strongest Bragg peak is over half a perfect crystal's. Glassy ones have 0.15 to 0.4 of it, and some lie between.", "The hybrid's gaps of these glasses can miss those of real films by about 2 eV either way. Silica's is 9.9 eV against a measured 8.9 (Afanas'ev and Stesmans, 2000)."], "quench_ps": 14.1, "partly_crystallised": false, "density_g_cm3": 2.954, "optical_permittivity_zz": 2.639, "gap_ev": {"r2scan": 4.526, "hse06": 5.613, "dielectric_dependent_pbe0": 7.676, "dielectric_dependent_pbe0_with_vibrations": 7.405}, "cations": {"Al": {"anions_around": 4.591, "median_bond_angstrom": 1.812}, "Si": {"anions_around": 4.0, "median_bond_angstrom": 1.618}}, "largest_force_left_ev_angstrom": 0.034, "structure_from_learned_potential": {"lattice_angstrom": [[11.257, 0.0, 0.0], [0.0, 11.257, 0.0], [0.0, 0.0, 11.257]], "sites_fractional": [["Al", 0.1155, 0.8254, 0.8177], ["O", 0.4883, 0.6664, 0.5915], ["O", 0.5633, 0.4474, 0.9132], ["O", 0.3426, 0.9541, 0.4149], ["Al", 0.5408, 0.6243, 0.7326], ["O", 0.0956, 0.3414, 0.3199], ["O", 0.8467, 0.5067, 0.8612], ["Al", 0.5917, 0.2262, 0.0287], ["O", 0.8166, 0.3676, 0.6414], ["Si", 0.8281, 0.474, 0.35], ["Al", 0.6816, 0.7471, 0.0731], ["O", 0.1896, 0.5013, 0.8966], ["O", 0.9861, 0.5098, 0.6645], ["Al", 0.3706, 0.0396, 0.1545], ["O", 0.2465, 0.0836, 0.5798], ["Al", 0.718, 0.7727, 0.6171], ["O", 0.7871, 0.7365, 0.4703], ["O", 0.7529, 0.2811, 0.8764], ["O", 0.0459, 0.0665, 0.6744], ["O", 0.7726, 0.9531, 0.8484], ["O", 0.8263, 0.3323, 0.3087], ["Al", 0.4664, 0.4103, 0.3234], ["O", 0.4813, 0.7216, 0.3634], ["Si", 0.4112, 0.6462, 0.4714], ["O", 0.5201, 0.0759, 0.3987], ["Al", 0.6357, 0.8822, 0.8631], ["O", 0.7035, 0.5391, 0.3591], ["O", 0.6542, 0.3472, 0.1041], ["Al", 0.2139, 0.0588, 0.7268], ["O", 0.1211, 0.1276, 0.3927], ["Al", 0.2854, 0.1671, 0.9242], ["Al", 0.6349, 0.1726, 0.3474], ["O", 0.4187, 0.5079, 0.4365], ["Al", 0.6284, 0.016, 0.5248], ["Al", 0.2076, 0.985, 0.3277], ["O", 0.1236, 0.8585, 0.3742], ["Al", 0.4001, 0.661, 0.9862], ["Al", 0.8878, 0.3598, 0.9006], ["O", 0.9127, 0.5101, 0.2338], ["O", 0.6842, 0.7491, 0.2327], ["Al", 0.9023, 0.6457, 0.5245], ["Al", 0.9832, 0.3524, 0.6326], ["Al", 0.2962, 0.4031, 0.1112], ["O", 0.5543, 0.6591, 0.0317], ["O", 0.1381, 0.2981, 0.6148], ["Al", 0.6063, 0.0122, 0.1149], ["O", 0.1539, 0.1408, 0.8547], ["Al", 0.0103, 0.1519, 0.807], ["O", 0.1623, 0.6866, 0.761], ["Al", 0.238, 0.2512, 0.3382], ["O", 0.4095, 0.6243, 0.8252], ["O", 0.7052, 0.071, 0.2341], ["O", 0.1535, 0.469, 0.123], ["O", 0.0521, 0.6977, 0.5272], ["Si", 0.1408, 0.5675, 0.0126], ["O", 0.7173, 0.143, 0.4867], ["Al", 0.1059, 0.604, 0.6429], ["O", 0.4994, 0.0534, 0.612], ["Al", 0.7837, 0.1178, 0.8858], ["O", 0.278, 0.703, 0.4755], ["O", 0.9676, 0.8694, 0.784], ["O", 0.361, 0.8176, 0.9715], ["Al", 0.809, 0.5133, 0.7087], ["O", 0.2428, 0.917, 0.7863], ["Al", 0.9159, 0.9059, 0.9578], ["O", 0.9331, 0.0778, 0.9181], ["Al", 0.8054, 0.3953, 0.1426], ["Al", 0.069, 0.4877, 0.2594], ["O", 0.331, 0.3592, 0.2537], ["O", 0.1232, 0.6185, 0.3206], ["O", 0.6843, 0.1049, 0.0032], ["O", 0.2365, 0.6714, 0.0527], ["O", 0.3898, 0.4974, 0.0274], ["O", 0.9101, 0.5061, 0.46], ["O", 0.2334, 0.5162, 0.6254], ["O", 0.0873, 0.8557, 0.9727], ["O", 0.8651, 0.9496, 0.1012], ["O", 0.3522, 0.1251, 0.7853], ["O", 0.4992, 0.1367, 0.1179], ["O", 0.4882, 0.9354, 0.2016], ["O", 0.9828, 0.303, 0.7911], ["Si", 0.149, 0.7256, 0.4116], ["Al", 0.5886, 0.4995, 0.0643], ["O", 0.0097, 0.6145, 0.0141], ["Al", 0.5955, 0.6298, 0.294], ["Al", 0.8608, 0.6041, 0.984], ["Al", 0.4167, 0.3831, 0.9031], ["O", 0.9563, 0.2362, 0.513], ["O", 0.5186, 0.9815, 0.8322], ["O", 0.9157, 0.3526, 0.048], ["Al", 0.7566, 0.2249, 0.6154], ["Al", 0.4794, 0.904, 0.3536], ["O", 0.828, 0.126, 0.72], ["O", 0.3304, 0.2663, 0.4784], ["O", 0.7471, 0.5461, 0.0809], ["O", 0.822, 0.6618, 0.6612], ["O", 0.6182, 0.8852, 0.4346], ["O", 0.6221, 0.8817, 0.0206], ["O", 0.6262, 0.7607, 0.7551], ["O", 0.5137, 0.2436, 0.8877], ["O", 0.5232, 0.5176, 0.2147], ["Al", 0.5066, 0.1288, 0.7541], ["Al", 0.8665, 0.9707, 0.714], ["O", 0.2869, 0.1232, 0.2581], ["O", 0.8137, 0.7527, 0.9804], ["Al", 0.2195, 0.8326, 0.0591], ["O", 0.6133, 0.2393, 0.6921], ["Al", 0.9733, 0.2361, 0.3513], ["O", 0.6454, 0.5026, 0.7189], ["Al", 0.278, 0.5491, 0.7767], ["Al", 0.7456, 0.8303, 0.356], ["Al", 0.2816, 0.362, 0.607], ["Al", 0.6315, 0.3564, 0.8016], ["O", 0.3117, 0.2979, 0.9963], ["O", 0.2471, 0.921, 0.182], ["O", 0.3576, 0.3958, 0.7546], ["O", 0.9342, 0.1336, 0.2438], ["O", 0.7484, 0.9273, 0.6158], ["Al", 0.1007, 0.1531, 0.5472], ["O", 0.5735, 0.3084, 0.3469], ["Si", 0.8508, 0.0222, 0.2229], ["O", 0.8559, 0.9288, 0.3313], ["Al", 0.3719, 0.9441, 0.8807], ["Al", 0.386, 0.0911, 0.4978], ["O", 0.325, 0.0394, 0.9998]]}, "structure_after_r2scan": {"lattice_angstrom": [[10.971, 0.047, 0.099], [0.047, 11.187, -0.371], [0.099, -0.371, 11.662]], "sites_fractional": [["Al", 0.1117, 0.8256, 0.8122], ["O", 0.5216, 0.677, 0.5914], ["O", 0.5616, 0.452, 0.9098], ["O", 0.3443, 0.9731, 0.4104], ["Al", 0.539, 0.6182, 0.7419], ["O", 0.0978, 0.331, 0.3328], ["O", 0.8499, 0.5159, 0.8466], ["Al", 0.5855, 0.2338, 0.0279], ["O", 0.816, 0.3622, 0.6432], ["Si", 0.8172, 0.4405, 0.3576], ["Al", 0.6795, 0.7531, 0.0737], ["O", 0.1816, 0.5053, 0.9074], ["O", 0.9832, 0.5094, 0.6541], ["Al", 0.359, 0.0493, 0.1505], ["O", 0.2622, 0.1026, 0.5933], ["Al", 0.6799, 0.754, 0.6063], ["O", 0.7822, 0.7388, 0.4574], ["O", 0.7597, 0.2821, 0.8722], ["O", 0.0622, 0.0566, 0.6704], ["O", 0.7647, 0.9561, 0.8529], ["O", 0.8163, 0.2965, 0.367], ["Al", 0.4806, 0.4196, 0.3171], ["O", 0.4977, 0.7141, 0.3731], ["Si", 0.4299, 0.6474, 0.4745], ["O", 0.5284, 0.0984, 0.4086], ["Al", 0.6336, 0.8739, 0.8755], ["O", 0.6993, 0.5244, 0.358], ["O", 0.6558, 0.362, 0.0919], ["Al", 0.219, 0.0574, 0.7271], ["O", 0.1116, 0.1054, 0.4058], ["Al", 0.2723, 0.1674, 0.9304], ["Al", 0.6646, 0.1878, 0.362], ["O", 0.435, 0.5058, 0.4436], ["Al", 0.6291, 0.0143, 0.528], ["Al", 0.2038, 0.9826, 0.33], ["O", 0.1385, 0.8454, 0.3762], ["Al", 0.3915, 0.667, 0.9854], ["Al", 0.8943, 0.3685, 0.8812], ["O", 0.8972, 0.4556, 0.2345], ["O", 0.6926, 0.747, 0.2274], ["Al", 0.8949, 0.6456, 0.5099], ["Al", 0.9858, 0.3494, 0.6325], ["Al", 0.2978, 0.4098, 0.1163], ["O", 0.5457, 0.6693, 0.0329], ["O", 0.1395, 0.301, 0.6049], ["Al", 0.6076, 0.0281, 0.1173], ["O", 0.1484, 0.1481, 0.8485], ["Al", 0.0026, 0.1417, 0.7948], ["O", 0.1534, 0.679, 0.7632], ["Al", 0.2538, 0.2672, 0.3395], ["O", 0.4011, 0.6196, 0.8271], ["O", 0.7099, 0.0764, 0.2375], ["O", 0.1482, 0.4731, 0.1314], ["O", 0.0521, 0.696, 0.5289], ["Si", 0.1333, 0.5699, 0.0271], ["O", 0.7295, 0.1299, 0.495], ["Al", 0.1059, 0.6028, 0.6362], ["O", 0.4962, 0.0499, 0.6127], ["Al", 0.784, 0.121, 0.8915], ["O", 0.2883, 0.6978, 0.4861], ["O", 0.9611, 0.864, 0.776], ["O", 0.3516, 0.822, 0.9645], ["Al", 0.8045, 0.5135, 0.6994], ["O", 0.241, 0.9135, 0.7809], ["Al", 0.9144, 0.914, 0.9531], ["O", 0.9359, 0.0791, 0.9162], ["Al", 0.8069, 0.4204, 0.1087], ["Al", 0.0616, 0.4716, 0.2718], ["O", 0.3359, 0.3726, 0.2539], ["O", 0.1252, 0.6029, 0.3322], ["O", 0.6907, 0.1174, 0.0124], ["O", 0.2312, 0.6792, 0.059], ["O", 0.3893, 0.5021, 0.0312], ["O", 0.9164, 0.5042, 0.4414], ["O", 0.2398, 0.5146, 0.6304], ["O", 0.0809, 0.8592, 0.963], ["O", 0.8676, 0.9543, 0.0953], ["O", 0.3556, 0.1107, 0.8027], ["O", 0.4893, 0.1453, 0.108], ["O", 0.4842, 0.9557, 0.1994], ["O", 0.9869, 0.2973, 0.7773], ["Si", 0.1576, 0.7164, 0.4189], ["Al", 0.5775, 0.5105, 0.0582], ["O", 0.9999, 0.6228, 0.0324], ["Al", 0.6093, 0.6306, 0.293], ["Al", 0.8606, 0.616, 0.9687], ["Al", 0.4116, 0.3835, 0.9027], ["O", 0.9535, 0.2182, 0.5303], ["O", 0.5202, 0.9745, 0.8353], ["O", 0.926, 0.3755, 0.0216], ["Al", 0.7778, 0.2104, 0.6193], ["Al", 0.4884, 0.9501, 0.3456], ["O", 0.8395, 0.1095, 0.7221], ["O", 0.337, 0.2716, 0.4768], ["O", 0.7467, 0.5638, 0.0672], ["O", 0.8001, 0.6512, 0.6363], ["O", 0.6213, 0.9007, 0.4151], ["O", 0.6206, 0.8901, 0.0282], ["O", 0.6246, 0.7499, 0.7719], ["O", 0.5173, 0.2451, 0.8872], ["O", 0.5267, 0.525, 0.2106], ["Al", 0.511, 0.1173, 0.7574], ["Al", 0.8434, 0.9484, 0.7169], ["O", 0.2801, 0.1331, 0.2603], ["O", 0.8069, 0.7623, 0.9681], ["Al", 0.2103, 0.8424, 0.0539], ["O", 0.6244, 0.2221, 0.6987], ["Al", 0.9802, 0.2138, 0.371], ["O", 0.6381, 0.4918, 0.7188], ["Al", 0.2632, 0.5455, 0.7837], ["Al", 0.7529, 0.8336, 0.349], ["Al", 0.2851, 0.3594, 0.6101], ["Al", 0.6327, 0.3501, 0.8019], ["O", 0.3091, 0.3018, 0.999], ["O", 0.2358, 0.928, 0.1804], ["O", 0.3491, 0.388, 0.7597], ["O", 0.9457, 0.1325, 0.244], ["O", 0.7223, 0.9107, 0.6204], ["Al", 0.1073, 0.1449, 0.5543], ["O", 0.5787, 0.306, 0.3282], ["Si", 0.857, 0.0229, 0.2189], ["O", 0.8669, 0.927, 0.3164], ["Al", 0.366, 0.9483, 0.8796], ["Al", 0.3912, 0.1069, 0.5018], ["O", 0.3047, 0.0406, 0.0034]]}, "run_times": ["r²SCAN and HSE06 on the channel's crystal in our DFT code (8 atoms): 59 s on 16 vCPUs (AMD EPYC).", "melt and quench of the insulator on the channel with PET-MAD, 10 runs (314 atoms): 1,057 to 1,584 s each on 16 vCPUs (AMD EPYC, Intel Xeon).", "r²SCAN relaxation of the stack in our DFT code, 10 runs (314 atoms): 298 to 627 s each on 16 vCPUs (AMD EPYC, Intel Xeon).", "melt, quench and vibrations of the glass with PET-MAD, on its energy's gradient, 6 runs (125 atoms): 4,463 to 4,611 s each on 4 vCPUs (AMD EPYC).", "r²SCAN relaxation of the glass in our DFT code, 6 runs (125 atoms): 143 to 1,448 s each on 16 vCPUs (AMD EPYC, Intel Xeon).", "levels of the glass in our DFT code, once with HSE06 and twice with dielectric-dependent PBE0, 6 runs (125 atoms): 157 to 767 s each on 16 vCPUs (AMD EPYC, Intel Xeon)."]}